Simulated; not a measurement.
{"formula": "Ca5Ag4Zn", "space_group": "P4/mmm", "property": "optical response and colour of a metal", "method": {"name": "r²SCAN", "program": "dft", "known_error": "In our tests on 21 metals, its reflectance near 633 nm missed the measured one by 4 percentage points in the median, but by 19 to 28 in copper, TiN and AuAl₂, and in an earlier test by 38 in VN."}, "notes": ["The spectrum is that of independent particles, without local fields or spin–orbit coupling. The free electrons' damping isn't calculated, but taken as 0.1 eV. The transitions between bands are smeared by 0.1 eV, and their lifetimes, which would smooth peaks and dips, are left out.", "A reflectance is a flat surface's at normal incidence, and the colour is that of its mirror reflection in daylight. They and ε are means over polarisations. The film is free-standing and has that mean ε, and the sunlight is AM1.5G. The sphere is far smaller than the wavelength, and a value for a range is a mean over photon energy. The dip is the lowest clear local minimum from 390 to 750 nm, and its place is only rough.", "r²SCAN puts the filled d bands of Ag too high, so any transitions from them begin too low, in a true metal by some tenths of an eV.", "The lowest plasmon is taken as the first energy at which ε₁ rises through zero with an ε₂ under 2, or under 5 if that zero is sharp. The strongest peak of energy loss can lie far higher. Over 8 eV ε₁ often grazes zero, so the plasmon can be many eV wide, and another zero could have counted. Its energy hasn't been tested against measurement."], "values": {"unscreened_plasma_energy_of_free_electrons_eV": 5.88, "least_unscreened_plasma_energy_over_polarisations_eV": 5.68, "polarisation_of_plasmon_and_onset": "none, as they are those of the mean ε", "lowest_plasmon_eV": 10.25, "interband_onset_eV": null, "reflectance_percent": {"450 nm": 49, "550 nm": 62, "633 nm": 68, "650 nm": 68}, "permittivity_at_633_nm": {"ε1": -8.7, "ε2": 7.5}, "dip_in_reflectance": {"wavelength_nm": 700, "reflectance_percent": 64}, "interband_ε2": {"0.5 eV": 18, "0.75 eV": 8.9, "1 eV": 5.0, "1.25 eV": 4.3, "1.5 eV": 5.8, "2 eV": 6.5, "3 eV": 4.7, "5 eV": 2.9}, "plasmonic_quality_−ε1/ε2_at_633_nm": 1.2, "colour_CIELAB": {"L*": 83, "a*": 2, "b*": 12, "C*": 13}, "sunlight_absorbed_by_an_opaque_piece_percent": 28, "daylight_through_a_10_nm_film_percent": 53, "width_of_hyperbolic_range_eV": 0.0, "absorption_of_a_small_sphere_in_water_um2_per_um3": {"400 to 700 nm": 44, "700 to 1350 nm": 6.8}, "mean_interband_ε2_from_800_to_2500_nm": 7.2}, "structure": {"cell": {"a": 3.689, "c": 18.287}, "sites": [["Ca", "1a", 0, 0, 0], ["Ca", "2g", 0, 0, 0.2004], ["Ca", "2g", 0, 0, 0.4017], ["Ag", "2h", 0.5, 0.5, 0.1002], ["Ag", "2h", 0.5, 0.5, 0.3013], ["Zn", "1d", 0.5, 0.5, 0.5]], "relaxed_in": "r²SCAN", "starting_structure": "a calculated one from the Alexandria database"}, "ground_state": {"method": "r²SCAN", "program": "dft", "energy_above_hull_meV_per_atom": 35, "magnetic_order": "none"}, "notes_on_the_results": {"notes": ["The free electrons' plasma energy is 5.88 eV (6.0 across c and 5.7 along c). The mean ε₁ first rises through zero at 4.04 eV, but with an ε₂ of 3.0 that is too damped to count as a plasmon. With such a loss a zero counts only if its width is under a fifth of its energy, and this one's width is 2.04 eV. The lowest zero that is sharp, or has little loss, is the plasmon at 10.25 eV.", "Up to 8 eV, the mean ε₂ of the transitions between bands has local peaks of 8.9 at 1.8 eV, 4.6 at 4.5 eV and 3.7 at 6.1 eV. It is already over 1 at 0.3 eV, the lowest energy that is looked at, so no onset is given. A clear window, in which it stays under 1 just above the plasmon, is looked for only where the plasmon lies under 5 eV.", "Between 0.5 and 5 eV, a small sphere of it in water absorbs with its most prominent peak at 3.55 eV, where its cross-section for each volume is 87 μm² per μm³ and ε is −1.9 + 3.4i for the polarisation that absorbs most. The sphere's plasmon needs ε₁ near −3.5 and a small ε₂.", "From 6.95 eV to 7.21 eV, ε₁ is negative for one polarisation and positive for another, and that is the widest of several such stretches. But to count as hyperbolic it has to be larger in size than ε₂ in both, and no such range is 0.05 eV wide. Within that stretch it comes nearest at 7.18 eV, where ε is 0.10 + 2.2i across c and −0.09 + 2.1i along c."]}, "run_times": {"this_property": ["r²SCAN single point with independent-particle optics (10 atoms, 288 k-points, 168 bands, k·p interpolation between the k-points): 2.3 min on 4 vCPUs (AMD EPYC)."]}}